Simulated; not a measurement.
{"reaction": "TaF4(hmds) → TaF4 + hmds", "what": "Loss of hmds from (bis(trimethylsilyl)amido)tetrafluorotantalum as a radical, in the gas", "ligands": {"hmds": "bis(trimethylsilyl)amido"}, "about": "Each species is calculated as one uncharged molecule in vacuum, in its lowest form found, whatever its form in a real solid, liquid or vapour. Molecules are chosen to fill series, and some have never been made.", "series": ["Loss of X from TaF4X as a radical, in the gas"], "method": {"program": "The DFT code, in Gaussian basis sets, with all electrons and scalar relativity (X2C).", "structures": "Shapes, conformers and spins were searched with the learned potential OrbMol-v2. The lowest few of each spin were then relaxed in PBE0-D3(BJ), which also gave the harmonic vibrations. That used x2c-TZVPPall on C and H, and the energies' basis on other atoms.", "energies": "Single points on those structures, each with a search for lower electronic states, in x2c-TZVPPall (quadruple zeta from K on) with added diffuse functions, and with no counterpoise correction. Open shells are unrestricted, and so is a singlet where that lowers it. Each species has the spin that is lowest in ωB97M-V, which is the main method. ωB97M(2) is a double hybrid. Its second-order term can fail badly for a partly filled d shell, above all in the first row.", "CCSD(T)": "On restricted Hartree–Fock orbitals, in x2c-TZVPPall, plus MP2's change on going to x2c-QZVPPall with added diffuse functions. Hf to Hg instead have cc-pwCVTZ-PP and cc-pwCVQZ-PP, with core potentials. The valence is correlated, with any shells just under it, and the rest is frozen. It isn't extrapolated to a complete basis.", "thermal_terms": "An ideal gas at 1 bar, of rigid rotors with PBE0-D3(BJ)'s unscaled harmonic vibrations. The entropy of modes under about 100 cm⁻¹ is damped by Grimme's formula. Only one conformer counts, so entropies and free energies of floppy molecules are rough. All the methods share these terms, and the spin–orbit shift.", "charges_and_bond_orders": "Intrinsic charges and spin populations come from the DFT code's own form of intrinsic atomic orbitals, and bond orders are Wiberg–Mayer indices in similar orbitals.", "spin_orbit_coupling": "Its shift is that of self-consistent two-component PBE0, in a triple-zeta basis with spin–orbit core potentials on heavy atoms. A light degenerate radical has its first-order lowering instead, and a free F, Cl or Br atom has its hydride's shift plus that lowering (an atom's from the DFT code's built-in PBE atom)."}, "check_against_measurements": "This reaction counts as unchecked, as the check had too few cases like it. On 30 measured transition metals' bond enthalpies (nearly all to F, Cl or methyl, and none of them to Zr or Hf), ωB97M-V is off by a mean of 18 kJ/mol (4.8%), and passes the marks that were set beforehand.", "check_of_the_search": "Of 139 random reactions that were searched again, with 2.5 times the effort and other random starts, 0 of 263 species and 2 of 32 saddles came out over 4 kJ/mol lower. The largest fall in a barrier was 41 kJ/mol (13%). The reaction enthalpies moved by a mean of 0.1 kJ/mol (0.04%). That leaves out 1 whose repeat hadn't ended.", "products_less_reactants": {"enthalpy_at_298_K_kJ_per_mol": {"ωB97M-V": 438.4, "PBE0-D3(BJ)": 428.3, "r²SCAN-D4": 423.8, "ωB97M(2)": 453.0, "CCSD(T)": 451.3}, "agreement": "The 5 values agree on its sign. They span 29 kJ/mol, or 7% of ωB97M-V's.", "its_parts_kJ_per_mol": {"ωB97M-V electronic energy": 449.6, "spin–orbit shift": -0.8, "PBE0-D3(BJ) zero-point energy": -13.5, "heating to 298 K": 3.0}, "PBE0-D3(BJ)_entropy_at_298_K_J_per_mol_K": 229, "ωB97M-V_Gibbs_energy_at_1_bar_kJ_per_mol": {"298 K": 370, "500 K": 323, "700 K": 277}, "D3(BJ)_dispersion's_part_of_PBE0's_value_kJ_per_mol": 29.7}, "the_broken_bond_in_PBE0-D3(BJ)": {"ligand": "hmds", "distances_Å": {"Ta–N": 1.916}, "bond_order": 1.18, "relaxed_force_constant_N_per_m": 412, "ligand's_intrinsic_charge_e": -0.13, "ligand's_Bader_charge_e": -0.36, "electronic_energy_to_part_the_unrelaxed_fragments_kJ_per_mol": 525, "their_relaxation_afterwards_kJ_per_mol": {"the rest": -69, "the ligand": -17}}, "ceilings_on_the_rate": {"method": "A rough ceiling, as no path was searched: the equilibrium constant, times the rate at which the two products would rejoin if every collision of hard spheres 5 Å across did so, and at most kT/h. A barrier to rejoining, a change of spin or the need to line up makes the real rate lower, perhaps by powers of ten. It's the forward rate alone, in the high-pressure limit, so a small molecule at a reactor's pressure can be far slower, and a surface far faster. The rates aren't checked against measurements, and an error of 10 kJ/mol changes one 8-fold at 300 °C. The methods share their entropies, whose error can be tenfold too, and isn't in the spread.", "200 °C": {"log10_of_the_rate_per_s": {"ωB97M-V": -26.8, "PBE0-D3(BJ)": -25.7, "r²SCAN-D4": -25.2, "ωB97M(2)": -28.4, "CCSD(T)": -28.2}, "spread_across_methods_in_powers_of_ten": 3.2, "in_ωB97M-V": {"set_by": "the products' parting", "ΔH_kJ_per_mol": 437, "log10_of_the_prefactor_of_exp(−ΔH/RT)_per_s": 21.4}}, "300 °C": {"log10_of_the_rate_per_s": {"ωB97M-V": -18.4, "PBE0-D3(BJ)": -17.5, "r²SCAN-D4": -17.1, "ωB97M(2)": -19.7, "CCSD(T)": -19.6}, "spread_across_methods_in_powers_of_ten": 2.7, "in_ωB97M-V": {"set_by": "the products' parting", "ΔH_kJ_per_mol": 436, "log10_of_the_prefactor_of_exp(−ΔH/RT)_per_s": 21.3}}, "400 °C": {"log10_of_the_rate_per_s": {"ωB97M-V": -12.5, "PBE0-D3(BJ)": -11.7, "r²SCAN-D4": -11.4, "ωB97M(2)": -13.6, "CCSD(T)": -13.5}, "spread_across_methods_in_powers_of_ten": 2.3, "in_ωB97M-V": {"set_by": "the products' parting", "ΔH_kJ_per_mol": 434, "log10_of_the_prefactor_of_exp(−ΔH/RT)_per_s": 21.2}}}, "species": [{"species": "TaF4(hmds)", "name": "(bis(trimethylsilyl)amido)tetrafluorotantalum", "formula": "C6H18F4NSi2Ta", "spin": "singlet", "starts_relaxed": {"by the learned potential": 32, "by DFT, until clearly higher": 1}, "in_PBE0-D3(BJ)": {"bonds_to_the_centre": [{"ligand": "F", "count": 2, "distances_Å": {"Ta–F": 1.891}, "bond_order": 0.75, "relaxed_force_constant_N_per_m": 388, "ligand's_intrinsic_charge_e": -0.5}, {"ligand": "F", "count": 2, "distances_Å": {"Ta–F": 1.867}, "bond_order": 0.81, "relaxed_force_constant_N_per_m": 417, "ligand's_intrinsic_charge_e": -0.47}, {"ligand": "hmds", "count": 1, "distances_Å": {"Ta–N": 1.916}, "bond_order": 1.18, "relaxed_force_constant_N_per_m": 412, "ligand's_intrinsic_charge_e": -0.13}], "angles_degrees": {"F–Ta–F": [86, 87, 134, 163], "F–Ta–N": [99, 113]}, "centre's_charge_e": {"intrinsic": 2.08, "Bader": 3.1}, "dipole_moment_D": 4.62, "highest_filled_level_eV": -8.1, "orbital_gap_eV": 6.71, "zero_point_energy_kJ_per_mol": 627.6, "entropy_at_298_K_J_per_mol_K": 640, "strongest_harmonic_infrared_bands_[cm⁻¹,km/mol]": [[626, 175], [678, 164], [846, 190], [870, 568], [930, 509]], "atoms_Å": "Ta 0.000 0.000 0.000; F 1.644 -0.911 -0.206; F -0.796 -1.688 0.050; F -1.619 0.661 0.719; F 0.866 1.051 1.277; C -0.349 3.440 -0.267; Si -0.615 2.535 -1.877; C -2.427 2.556 -2.309; C 0.427 3.406 -3.161; N -0.092 0.827 -1.726; Si 0.340 -0.105 -3.196; C 2.100 0.303 -3.650; C -0.857 0.298 -4.573; C 0.189 -1.935 -2.872; H 0.693 3.417 0.057; H -0.620 4.485 -0.440; H -0.970 3.066 0.546; H -2.793 3.585 -2.342; H -2.995 2.022 -1.544; H -2.633 2.093 -3.274; H 0.077 4.439 -3.235; H 1.473 3.435 -2.851; H 0.377 2.969 -4.157; H 2.414 -0.299 -4.506; H 2.235 1.353 -3.907; H 2.761 0.066 -2.813; H -0.564 -0.279 -5.455; H -0.881 1.348 -4.861; H -1.870 -0.008 -4.303; H 0.901 -2.303 -2.133; H -0.814 -2.223 -2.556; H 0.398 -2.445 -3.818"}}, {"species": "TaF4", "name": "tantalum tetrafluoride", "formula": "F4Ta", "spin": "doublet", "⟨S²⟩_in_ωB97M-V": 0.751, "starts_relaxed": {"by the learned potential": 16, "by DFT, until clearly higher": 5}, "in_PBE0-D3(BJ)": {"bonds_to_the_centre": [{"ligand": "F", "count": 4, "distances_Å": {"Ta–F": 1.857}, "bond_order": 0.85, "relaxed_force_constant_N_per_m": 473, "ligand's_intrinsic_charge_e": -0.47}], "angles_degrees": {"F–Ta–F": [97, 140]}, "centre's_charge_e": {"intrinsic": 1.87, "Bader": 2.7}, "centre's_intrinsic_spin_population": 0.96, "dipole_moment_D": 0.0, "highest_filled_level_eV": -6.6, "orbital_gap_eV": 3.92, "zero_point_energy_kJ_per_mol": 21.7, "entropy_at_298_K_J_per_mol_K": 340, "strongest_harmonic_infrared_bands_[cm⁻¹,km/mol]": [[161, 44], [672, 56], [682, 401]], "atoms_Å": "Ta 0.000 0.000 0.000; F 0.083 1.720 -0.693; F -1.391 0.309 1.191; F 1.829 -0.321 0.011; F -0.521 -1.708 -0.510"}}, {"species": "hmds", "name": "bis(trimethylsilyl)aminyl radical", "formula": "C6H18NSi2", "smiles": "C[Si](C)(C)[N][Si](C)(C)C", "spin": "doublet", "⟨S²⟩_in_ωB97M-V": 0.754}], "run_times": ["search over shapes, conformers and spins, with the learned potential OrbMol-v2, 3 runs (5 to 32 atoms): 16 to 344 s each on 4 vCPUs (AMD EPYC, Intel Xeon).", "PBE0-D3(BJ) relaxations and vibrations, in the DFT code (32 atoms): 607 s on 16 vCPUs (AMD EPYC).", "single points in four functionals, with PBE0's charges and bond orders, in the DFT code (32 atoms): 284 s on 16 vCPUs (AMD EPYC).", "PBE0-D3(BJ) relaxations and vibrations, in the DFT code (5 atoms): 732 s on 4 vCPUs (AMD EPYC).", "single points in four functionals, with PBE0's charges and bond orders, in the DFT code (5 atoms): 60 s on 4 vCPUs (AMD EPYC).", "PBE0-D3(BJ) relaxations and vibrations, in the DFT code (27 atoms): 251 s on 8 vCPUs (AMD EPYC).", "single points in four functionals, with PBE0's charges and bond orders, in the DFT code (27 atoms): 218 s on 8 vCPUs (AMD EPYC).", "PBE0 single points without and with spin–orbit coupling, in the DFT code (32 atoms): 46 s on 16 vCPUs (Intel Xeon).", "CCSD(T) in a triple-zeta basis, and MP2 in a quadruple-zeta one, in the DFT code, 2 runs (27 to 32 atoms): 80 to 90 s each on one H200.", "PBE0 single points without and with spin–orbit coupling, in the DFT code (5 atoms): 18 s on 4 vCPUs (AMD EPYC).", "CCSD(T) in a triple-zeta basis, and MP2 in a quadruple-zeta one, in the DFT code (5 atoms): 168 s on 8 vCPUs (AMD EPYC).", "PBE0 single points without and with spin–orbit coupling, in the DFT code (27 atoms): 136 s on 8 vCPUs (AMD EPYC).", "PBE0-D3(BJ) single points of the two unrelaxed fragments, in the DFT code (27 atoms): 21 s on 8 vCPUs (AMD EPYC)."]}